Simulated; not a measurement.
{"fragment": "I", "formula": "I", "covered_by": "Me-amd*, 5 in the cell, or 2.9 a nm²", "abbreviations": {"Me-amd": "N,N'-dimethylacetamidinate, C4H9N2"}, "face": "CsCl-type RuSi(110)", "about": "Part of a network of reactions for the thermal atomic layer deposition of RuSi on itself. The slab was cut from the crystal at rev-vdW-DF2's lattice (a = 2.931 Å), and is 6.3 Å thick, with its lowest 50% of atoms held and Ru and Si outermost. In rev-vdW-DF2 it had the lowest surface energy of 8 endings of 5 low-index faces that aren't polar, each in its smallest cell, at chemical potentials midway between those of the film's equilibria with its two neighbouring solids. In rev-vdW-DF2's tests of this slab with Cl, CO and an adatom, a finer k-mesh than the energies' moved an energy of adsorption by up to 0.03 eV (1.5%), a wider cell (where the site was the same) by 0.02 eV (1.1%), and more held layers by 0.04 eV (2.2%), where the percentages are of those energies' mean size. The film is taken to be this form of the crystal, though it may grow in another, or be amorphous.", "method": "Plane-wave PAW DFT in our DFT code. rev-vdW-DF2 made the structures and vibrations, from starts that learned potentials proposed, and r²SCAN+rVV10, optB88-vdW and RPBE are single points on those structures. optB88-vdW is close kin to rev-vdW-DF2, so their agreement shows little. RPBE has no dispersion, so it binds large fragments too weakly, to the slab and to each other. A star marks what is adsorbed. Energies are electronic, with no zero-point energy unless they say so. PET-MAD ran with D3 dispersion. The slab is Ru56Si56, with its lowest 56 atoms held, in a cell of 1.70 nm² by 25 Å, with a dipole correction. Its k-mesh is 2×2 shifted for structures and 3×3 for energies, which are extrapolated from a Gaussian smearing of 0.2 eV. Each energy had a search for lower electronic states. rev-vdW-DF2's also tested for a magnet, and the other methods have spin only where it found one. In a bond or a structure the slab's atoms are marked (s) and the layer's (l), and z is from the slab's highest atom under the layer alone. Atoms count as bonded within 1.22 times the sum of their covalent radii plus 0.1 Å, and hollows of different stacking aren't told apart. Wavenumbers are with the slab held still, so by the reduced mass the stretch of a bond to one of its atoms is too low, by up to about half where that atom is much the lighter. The layer is held still too, so the stretch of a heavy atom's bond to one of its light atoms can be several times too low. The layer's copies are spectators, and whatever the equation names is added to them. Every structure has that same count, which stay whole on the slab but are arranged anew, and its energy is taken against the layer alone, as its own search arranged it, which needn't be the lowest way. What is added can squeeze the spectators into the rest of a small cell, which can cost more than on a wide face at this coverage. Only a metal atom that is added, bare or in a complex, may bond to spectators, and not if one of its ligands is their like. Any other bond to one counts as another species, and so as another step. Whether such a layer would form, or last at a process's temperature, isn't tested here.", "the_layer_alone_in_rev-vdW-DF2": {"copies_by_their_bonds": {"N to 1 Ru (×2)": 3, "N to 1 Ru; N to 1 Si": 2}}, "known_errors": ["Against 9 binding energies of H, O and small molecules on Ru, Rh and Ir, derived from measurements, the mean absolute error was 0.33 eV (29% of the mean size) in rev-vdW-DF2, 0.49 (43%) in r²SCAN+rVV10, 0.33 (29%) in optB88-vdW and 0.29 (25%) in RPBE. In rev-vdW-DF2, all of them were too strong. RPBE's error is mostly that of NH₃ and two alkanes, which it binds too weakly or not at all. In rev-vdW-DF2, 7 differences between them of over 0.2 eV (0.61 on average) were 25% off, and 100% had the right sign. So rev-vdW-DF2 missed our pass mark (0.2 eV and 25%, with differences under 50% off and 85% right in sign). Trends between faces are barely tested. No measured case had a halogen, a precursor or a large ligand, or was on Mo or a compound.", "That check is of clean faces. Among spectators only two values were checked, water's binding among O on Ru and CO's barrier to burning among O on Rh (with 0.44 of a layer, against the measured 0.5), and the mean absolute error was 0.18 eV (20% of the mean size) in rev-vdW-DF2, 0.33 (37%) in r²SCAN+rVV10, 0.18 (21%) in optB88-vdW and 0.27 (30%) in RPBE. These are too few for a pass.", "A lower arrangement may exist. A fragment that is no step's reactant has seldom had such a start.", "Of 161 random states and tops on covered faces, a search twice as long from another seed found one lower by over 0.1 eV for 29 (18%), by 1.12 eV at most, and only a higher one for 25. It found one for 1 of the 2 that had none.", "In 14 random cases with no spin in the narrower cells, VASP's r²SCAN+rVV10 gave the saddles' heights over their two ends within 0.008 eV of this program's on average (1.0% of their mean size), and 0.04 eV at worst."], "search": "The learned potential PET-MAD relaxed 56 starts, and then 32 changes to the lowest. Another learned potential relaxed the lowest again. DFT relaxed 4 of the proposed structures.", "reaction": "I(g) → I*", "its_energy_eV": {"covered": {"rev-vdW-DF2": -2.59, "r²SCAN+rVV10": -2.65, "optB88-vdW": -2.69, "RPBE": -1.52, "range": "1.17 eV, 50% of their mean size (0.10 eV without RPBE)", "signs": "agree"}, "clean": {"rev-vdW-DF2": -2.73, "r²SCAN+rVV10": -2.78, "optB88-vdW": -2.67, "RPBE": -2.12}}, "rise_from_the_clean_face_eV": {"rev-vdW-DF2": 0.14, "r²SCAN+rVV10": 0.14, "optB88-vdW": -0.02, "RPBE": 0.6, "range": "0.62 eV, 276% of their mean size (0.16 eV without RPBE)", "signs": "too near zero to tell"}, "in_rev-vdW-DF2": {"bonded": "I to 2 Ru", "bonded_on_the_clean_face": "I to 2 Ru", "bonds_to_the_slab_Å": {"I1–Ru(s)": [2.87, 3.07]}, "bader_charge_e": -0.37, "work_function_eV": {"the_layer_alone": 2.73, "with_it": 2.81}, "wavenumbers_cm-1": "46 49 93", "to_the_nearest_spectators_Å": ["I1–H(l) 2.85", "I1–H(l) 3.62", "I1–C(l) 3.76"], "structure_Å": "I1 0.00 0.00 1.91; Ru(s) 1.14 1.17 -0.68; Ru(s) -1.17 -0.49 -0.67; H(l) 1.61 2.32 2.33; H(l) -0.90 3.29 3.11; C(l) -3.54 -1.15 2.40"}, "notes": ["Some of the clean face's values are from a cell of another width."], "run_times": ["a search for a fragment's layers with the learned potential PET-MAD (232 atoms): 6,444 s on 16 vCPUs (AMD EPYC).", "anneals by molecular dynamics, and relaxations with a learned potential, and not DFT (187 atoms): 144 s on one shared H100.", "relaxations with a learned potential, and not DFT, 2 runs (187 to 188 atoms): 1 to 3 s each on one shared H100.", "rev-vdW-DF2 relaxation of a slab in our DFT code, 9 runs (187 to 188 atoms): 201 to 2,152 s each on 16 vCPUs (AMD EPYC, Intel Xeon).", "rev-vdW-DF2 single point on a slab in our DFT code, with a search for lower electronic states, 3 runs (187 to 188 atoms): 151 to 909 s each on 16 vCPUs (AMD EPYC, Intel Xeon).", "a search for a fragment's poses with the learned potential PET-MAD (113 atoms): 56 s on 16 vCPUs (AMD EPYC).", "a search for a fragment's poses among spectators with the learned potential PET-MAD (188 atoms): 818 s on 16 vCPUs (AMD EPYC).", "r²SCAN+rVV10 single point on a slab in our DFT code, with a search for lower electronic states, 2 runs (187 to 188 atoms): 271 to 345 s each on 16 vCPUs (AMD EPYC).", "optB88-vdW single point on a slab in our DFT code, with a search for lower electronic states, 2 runs (187 to 188 atoms): 110 to 183 s each on 16 vCPUs (AMD EPYC).", "RPBE single point on a slab in our DFT code, with a search for lower electronic states, 2 runs (187 to 188 atoms): 114 to 348 s each on 16 vCPUs (AMD EPYC, Intel Xeon).", "rev-vdW-DF2 force constants of an adsorbate by finite differences in our DFT code (188 atoms): 249 s on 16 vCPUs (AMD EPYC)."]}